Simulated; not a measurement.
{"formula": "Mn2Cu5Au5", "space_group": "C2/m", "property": "magnetic ground state among collinear orders", "method": {"name": "r²SCAN", "program": "dft", "known_error": "On metals of V to Ni other than oxides and halides in our tests, it told rightly whether a magnet has a net moment or is an antiferromagnet in 82 of 96, made strong magnets' net moments 14% too large on average, and gave moments to 13 of 22 that have no magnetic order. Its competing phases and elements may have used any of our builds. Put on one zero, their energies agreed within 0.13 meV per atom in nine of ten, but about one magnetic run in fifty ended in another state."}, "notes": ["The moments are spins alone, and a site's is that within a sphere whose radius is about 0.4 of its atom's shortest bond.", "A label such as Cu3 counts that element's sites, in the structure's order.", "The values with spin–orbit coupling rest on a further run, with no atom moved and the spins started along c. All the others leave it out.", "Plain r²SCAN's moments in the antiferromagnetic metals that we tested were about right where the measured ones are large, but 1 to 2 μB too high where those are about 2 μB or less. Plain r²SCAN also gives moments, small or large, to many metals that have no magnetic order."], "caution": "Some of these results are doubtful; see the notes after them.", "structure": {"cell": {"a": 12.076, "b": 3.677, "c": 8.946, "beta": 117.52}, "sites": [["Mn", "4i", 0.0873, 0, 0.7516], ["Cu", "2a", 0, 0, 0], ["Cu", "4i", 0.1727, 0, 0.5064], ["Cu", "4i", 0.2545, 0, 0.2645], ["Au", "2d", 0, 0.5, 0.5], ["Au", "4i", 0.336, 0, 0.9928], ["Au", "4i", 0.41, 0, 0.7402]], "relaxed_in": "r²SCAN", "starting_structure": "a calculated one from the Alexandria database"}, "values": {"magnetic_order": "antiferromagnetic", "kind_of_order_is_decided_in_this_method": true, "net_moment_μB_per_formula_unit": 0.0, "site_moments_μB": {"Mn": [4.16, -4.16], "Cu3": [0.04, -0.04], "Au3": [0.04, -0.04]}, "with_spin_orbit": {"sizes_of_spin_moments_μB": {"Mn": 4.16}}, "without_it_on_the_same_k_points": {"sizes_of_spin_moments_μB": {"Mn": 4.16}}, "list_of_orders": [{"order": "the ground state's order (spins opposed in none of the Mn–Mn pairs at 3.69 Å, all at 3.99 Å, all at 4.76 Å and none at 5.72 Å)", "energy_meV_per_magnetic_atom": -56}, {"order": "spins opposed in none of the Mn–Mn pairs at 3.69 Å, all at 3.99 Å, none at 4.76 Å and all at 5.72 Å", "energy_meV_per_magnetic_atom": -53}, {"order": "spins opposed in none of the Mn–Mn pairs at 3.69 Å, none at 3.99 Å, none at 4.76 Å and all at 5.72 Å", "energy_meV_per_magnetic_atom": -38}, {"order": "spins opposed in none of the Mn–Mn pairs at 3.69 Å, all at 3.99 Å, none at 4.76 Å and none at 5.72 Å", "energy_meV_per_magnetic_atom": -33}, {"order": "spins opposed in all of the Mn–Mn pairs at 3.69 Å, none at 3.99 Å, half at 4.76 Å and all at 5.72 Å", "energy_meV_per_magnetic_atom": -3.5}, {"order": "parallel spins", "energy_meV_per_magnetic_atom": 0}]}, "ground_state": {"method": "r²SCAN", "program": "dft", "energy_above_hull_meV_per_atom": 43}, "notes_on_the_results": {"notes": ["By their coarse meshes of k-points, the list's energies can be several meV off.", "Spins are parallel out to 3.68 Å, and opposed in all of the Mn–Mn pairs at 3.99 Å and in all at 4.74 Å.", "This is the lowest state found from 12 collinear starts. The list's distances and energies, per Mn, are from rougher runs with fewer k-points, on the structure relaxed from parallel spins. With the two compared states relaxed and with the full k-points, this state lies 56 meV per Mn below parallel spins. The list leaves out further states, from −30 up."]}}